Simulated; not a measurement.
{"formula": "BaCu2Te2", "space_group": "Pnma", "property": "lattice thermal conductivity", "of": {"temperature_K": 300}, "method": {"name": "the phonons' Boltzmann equation with three-phonon, four-phonon and isotope scattering, and wave-like tunnelling between branches, on forces from r²SCAN+rVV10", "program": "The DFT code, phono3py 4.13 and FourPhonon 1.3, with our own scripts for the force constants", "known_error": "In our test of r²SCAN near 300 K on 7 crystals with such strongly damped phonons, it was typically a factor of 1.4 from the measured value, and mostly too low."}, "notes": ["The crystal is taken as perfectly ordered, and any mixing of its elements on one kind of site, as in a solid solution, would usually lower the conductivity, and greatly if their masses differ widely.", "The conductivity is a mean over directions, for the perfect lattice as it is at 0 K, whether or not that survives to this temperature.", "The force constants were fitted to the forces in 70 randomly displaced supercells, with Born charges found by perturbation theory with r²SCAN.", "The strongest bonds set the cubic forces' share, which says little of a loosely held atom.", "The carriers' medians are weighted by the heat that each mode carries, and that of the free path needn't be the product of the other two. These medians follow whichever modes still carry the heat, so more scattering can raise them.", "Branches are counted from the lowest at each wavevector.", "The phonons' mesh has 325 wavevectors, and a listed mode's share of the heat is that of all its equivalent wavevectors together. The modes nearest Γ also stand for the longer waves that the mesh misses, so their shares, and those of the lowest frequencies, depend on the mesh. The four-phonon rates are sampled at random, so the lifetime and share of a mode that is scattered mostly that way can be far off.", "Tunnelling between branches is in the conductivity, and is left out of the shares of the heat and of the medians.", "An element's sites are numbered in the order in which the structure lists them.", "Wavevectors q are in the reciprocal axes of the conventional cell.", "The values leave out spin–orbit coupling.", "The remaining notes are on the crystal's structure and ground state.", "r²SCAN+rVV10 puts Cu's and Ag's filled d levels too high, so such a compound's gap is typically 0.6 to 1.1 eV too narrow, and can close.", "With spin–orbit coupling a gap in r²SCAN+rVV10 is usually too narrow, so it needn't be nearer the real one than the gap without."], "caution": "Some of these results are doubtful; see the notes after them.", "values": {"conductivity_W_per_m_K": 0.49, "conductivity_by_axis_W_per_m_K": {"a": 0.36, "b": 0.63, "c": 0.49}, "isotopically_pure_conductivity_W_per_m_K": 0.49, "conductivity_in_100_nm_grains_W_per_m_K": 0.47, "conductivity_by_axis_within_one_100_nm_grain_W_per_m_K": {"a": 0.34, "b": 0.61, "c": 0.46}, "frequency_below_which_heat_is_carried_in_100_nm_grains_cm-1": {"50%": 48, "90%": 102}, "percent_of_heat_by_the_lowest_three_branches_in_100_nm_grains": 37, "lattice_thermal_diffusivity_mm2_per_s": 0.31, "isochoric_heat_capacity_MJ_per_m3_K": 1.6, "heat_carriers": {"median_free_path_nm": 2.5, "median_speed_km_per_s": 1.3, "median_lifetime_ps": 2.0, "percent_of_heat_capacity_that_carries_half_the_heat": 2.1}, "frequency_below_which_heat_is_carried_cm-1": {"50%": 45, "90%": 100}, "percent_of_heat_by_frequency_cm-1": {"0 to 20": 17, "20 to 40": 28, "40 to 60": 24, "60 to 80": 13, "80 to 100": 8, "100 to 120": 6, "over 120": 4}, "percent_of_heat_by_branch": {"1": 13, "2": 19, "3": 8, "4": 7, "5": 2, "6": 3, "7 to 60": 48}, "modes_that_carry_the_most_heat": [{"branch": 4, "at": "q = (1/5, 0, 1/5)", "equivalent_wavevectors": 4, "frequency_cm-1": 30, "speed_km_per_s": 2.9, "lifetime_ps": 5.7, "percent_of_heat": 2.8}, {"branch": 2, "at": "q = (0, 0, 1/5)", "equivalent_wavevectors": 2, "frequency_cm-1": 11, "speed_km_per_s": 1.8, "lifetime_ps": 28, "percent_of_heat": 2.8}, {"branch": 2, "at": "q = (1/5, 0, 1/5)", "equivalent_wavevectors": 4, "frequency_cm-1": 16, "speed_km_per_s": 1.7, "lifetime_ps": 16, "percent_of_heat": 2.6}, {"branch": 1, "at": "q = (1/5, 1/13, 0)", "equivalent_wavevectors": 4, "frequency_cm-1": 15, "speed_km_per_s": 1.7, "lifetime_ps": 17, "percent_of_heat": 2.6}, {"branch": 2, "at": "q = (0, 1/13, 1/5)", "equivalent_wavevectors": 4, "frequency_cm-1": 17, "speed_km_per_s": 2.0, "lifetime_ps": 12, "percent_of_heat": 2.5}, {"branch": 3, "at": "q = (1/5, 0, 0)", "equivalent_wavevectors": 2, "frequency_cm-1": 22, "speed_km_per_s": 3.2, "lifetime_ps": 6.3, "percent_of_heat": 2.3}, {"branch": 2, "at": "q = (1/5, 1/13, 1/5)", "equivalent_wavevectors": 8, "frequency_cm-1": 21, "speed_km_per_s": 1.9, "lifetime_ps": 5.5, "percent_of_heat": 1.9}, {"branch": 3, "at": "q = (0, 1/13, 0)", "equivalent_wavevectors": 2, "frequency_cm-1": 21, "speed_km_per_s": 3.5, "lifetime_ps": 4.8, "percent_of_heat": 1.8}], "heat_capacity_weighted_anharmonic_linewidth_percent_of_frequency": 7.6, "that_linewidth_without_four_phonon_scattering_percent": 5.0, "cubic_forces_at_classical_thermal_displacements_percent_of_harmonic": 25, "four_phonon_percent_of_heat_carrying_phonons_scattering": 32, "tunnelling_percent_of_conductivity": 39}, "measured": ["Measured: thermal conductivity 2.3 W/(m K) (α-BaCu2S2 type, 300 K, as-prepared, degenerate semiconductor).", "Measured: thermal conductivity 0.9 W/(m K) (298 K).", "Measured: thermal conductivity 2.3 W/(m K) (300 K, as-prepared, degenerate semiconductor, probably Cu-deficient).", "Measured: thermal conductivity 0.61 W/(m K) (polycrystal, 324 K, less the electrons' part).", "Measured: thermal conductivity 0.9 W/(m K) (α-BaCu2S2 type, 298 K, without added Cu)."], "structure": {"cell": {"a": 10.025, "b": 4.42, "c": 11.434}, "sites": [["Ba", "4c", 0.242, 0.25, 0.1772], ["Cu", "4c", 0.0542, 0.25, 0.887], ["Cu", "4c", 0.0749, 0.25, 0.4558], ["Te", "4c", 0.3401, 0.25, 0.4613], ["Te", "4c", 0.4765, 0.25, 0.8307]], "relaxed_in": "r²SCAN+rVV10", "starting_structure": "a calculated one from the Materials Project"}, "ground_state": {"method": "r²SCAN+rVV10", "program": "dft", "energy_above_hull_meV_per_atom": 16, "magnetic_order": "none"}, "notes_on_the_results": {"notes": ["The conductivity would be 41% higher without four-phonon scattering, and 2% lower in the relaxation-time approximation.", "Our own correction for the longest sound waves, which phono3py's mesh samples poorly, gives 6% of the conductivity.", "The grains' walls are taken to scatter every phonon. The conductivity in grains includes 0.19 W/(m K) of tunnelling, which was calculated again with the walls' scattering added to the modes' widths. The values by axis within one grain include tunnelling.", "Tunnelling isn't calculated again for the mean values without four-phonon scattering and with one isotope of each element, but is held at 0.19 W/(m K).", "By the fitted force constants, the lowest optical mode at Γ is 23 cm⁻¹, moving the atoms mostly along b, with 46% of its kinetic energy on Te (43% on Te2), 42% on Cu (40% on Cu2) and 12% on Ba; and the lowest mode of the waves that double the cell, at q = (0, 0, 1/2), is 20 cm⁻¹, moving the atoms mostly along b, with 48% of its kinetic energy on Te (37% on Te2 and 12% on Te1), 33% on Cu (28% on Cu2) and 19% on Ba. Under 40 cm⁻¹ the fit can be off by tens of cm⁻¹, and can hide a weak instability. A mode can be low because its atoms are heavy, so these shares needn't show which atom is held most loosely.", "At 300 K its phonons are strongly damped. Heat then also shifts their frequencies, which is left out, and can change the value by a third or more.", "A separate calculation of its harmonic spectrum, by frozen waves, found no imaginary mode at its own wavevectors.", "The remaining notes are on the crystal's structure and ground state.", "Learned potentials relaxed some other structures of this formula and put them higher, and DFT didn't calculate them, so one may still be lower.", "The ground state's band edges weren't searched for again with spin–orbit coupling, so its gap with that may be too wide."]}, "run_times": {"this_property": ["Drawing of randomly displaced supercells: 2 s on 4 vCPUs (Intel Xeon).", "r²SCAN+rVV10 single point, 74 runs: from 18 s (80 atoms, 4 k-points) to 66 s (100 atoms, 6 k-points) on 16 vCPUs (AMD EPYC), summing to 42 min.", "r²SCAN DFPT permittivity and Born charges with their ground state (20 atoms, 84 k-points, 360-point k-mesh for the density and further k-points of its own for the field's response): 7.4 min on 16 vCPUs (AMD EPYC).", "phono3py and FourPhonon, phonon Boltzmann transport with three-phonon scattering and randomly sampled four-phonon processes, after a fit of force constants to given forces (20 atoms, 325 three-phonon q-points): 3.0 min on 16 vCPUs (AMD EPYC).", "Together these used 14 vCPU-hours."]}}